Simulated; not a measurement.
{"formula": "Sr9Cu2Zn4O14", "space_group": "C2/m", "property": "point defect", "of": {"defect": "Zn on Cu's site"}, "method": {"name": "HSE06 supercell at one k-point, with the atoms held where r²SCAN left them after a search in PBEsol, and corrected for its size", "program": "VASP 6.6.1, with our DFT code for the band gap and the permittivities, and pydefect 0.10.1 for the correction"}, "notes": ["Charges from +1 to −1 were calculated, in a supercell of 87 atoms whose images lie 10.8 Å apart. There, at one mean-value k-point, away from Γ, VASP relaxed nine defect structures with PBEsol, and then, with r²SCAN, the best at each charge that the defect held. A relaxation stops, often at its first step in the second functional, once it is predicted to gain under 4 meV more in the first or 8 meV in the second, and that gain is counted. One that runs out of steps may have up to 50 meV left. The size correction (after Kumagai and Oba) uses a static permittivity of 12.0 to 13.2 by axis.", "Only the nearest neighbours are listed, so longer bonds may be left out.", "The remaining notes are on the crystal's structure and ground state.", "r²SCAN binds monovalent Cu in oxides too weakly against divalent Cu and the metal, by about 0.1 eV for each Cu atom in our test against measurement. So it makes Cu₂O unstable against CuO and Cu, though the real one is stable.", "r²SCAN puts Cu's and Ag's filled d levels too high, so such a compound's gap is typically 0.8 to 1.5 eV too narrow, and can close."], "caution": "Some of these results are doubtful; see the notes after them.", "values": {"host_band_gap_eV": 3.63, "stable_charges": null, "transition_levels": [{"charges": "+1/0", "above_valence_band_eV": null, "below_conduction_band_eV": null}, {"charges": "0/-1", "above_valence_band_eV": null, "below_conduction_band_eV": null}]}, "structure": {"cell": {"a": 22.109, "b": 3.614, "c": 11.298, "beta": 98.62}, "sites": [["Sr", "2a", 0, 0, 0], ["Sr", "4i", 0.0096, 0, 0.3087], ["Sr", "4i", 0.1866, 0, 0.3977], ["Sr", "4i", 0.1862, 0, 0.7251], ["Sr", "4i", 0.1934, 0, 0.0703], ["Cu", "4i", 0.3933, 0, 0.1238], ["Zn", "4i", 0.3899, 0, 0.7972], ["Zn", "4i", 0.3975, 0, 0.4616], ["O", "4i", 0.0811, 0, 0.5906], ["O", "4i", 0.0936, 0, 0.1437], ["O", "4i", 0.2974, 0, 0.7689], ["O", "4i", 0.3033, 0, 0.4297], ["O", "4i", 0.3095, 0, 0.0986], ["O", "4i", 0.4114, 0, 0.6355], ["O", "4i", 0.4748, 0, 0.1497]], "relaxed_in": "r²SCAN", "starting_structure": "a measured one from the Crystallography Open Database"}, "ground_state": {"method": "r²SCAN", "program": "our DFT code", "energy_above_hull_meV_per_atom": 2, "magnetic_order": "none"}, "notes_on_the_results": {"notes": ["VASP then ran HSE06 on four of the defect's structures and on the perfect cell, with the atoms held. Those are the states that were stable in r²SCAN or might become so, and the hybrid hasn't tested any other charge. The valence-band top is the perfect cell's highest level, moved by r²SCAN's step from its k-point to the true top, and the gap of 3.6 eV is HSE06's by our DFT code.", "As the Fermi level rises through the gap, the defect's charge seems to go from +1 to 0, then −1. (+1/0) isn't settled: at a charge of 0, the study in r²SCAN, with self-interaction taken out, traps its electron, and the hybrid binds it less than that study does, and by under 0.6 eV if at all, on a structure from that study. Whatever that state's energy, the charges +1 and −1 cross 3.22 eV above the valence-band top and 0.41 eV below the conduction-band bottom, so the donor level is at least that deep. (0/−1) isn't settled: at a charge of 0, the study in r²SCAN, with self-interaction taken out, traps its electron, and the hybrid binds it less than that study does, and by under 0.6 eV if at all, on a structure from that study. The charge of −1 may not be stable at all, since the state at a charge of 0 may lie lower.", "Counting from the valence-band top, the study from r²SCAN's energies, in the same gap, has (+1/0) at 2.66 eV; (0/−1) unsettled at 3.63 eV. That study's energy at a charge of 0 isn't plain r²SCAN's, whose self-interaction tends to spread a carrier. The trapped electron's energy is taken from its orbital, as calculated in the same structure without that carrier. Not all of that study's levels are settled.", "At a charge of +1, it has 2 O at 1.75 to 1.79 Å, where Cu had 2 O at 1.78 to 1.83 Å. At a charge of −1, it has 2 O at 1.93 to 2.20 Å, where Cu had 2 O at 1.78 to 1.83 Å, and lies 0.7 Å off the site.", "With self-interaction taken out, the study in r²SCAN traps an electron 0.98 eV from the conduction-band bottom, at a charge of 0. Methods can differ by half an eV or more on such a carrier, even on one structure.", "These further numbers aren't settled. A state at a charge of 0 isn't counted, since a carrier is bound less than in r²SCAN with its self-interaction taken out. If it is counted, then by HSE06's own states, at +1, 0 and −1, (+1/0) lies 0.44 eV below the conduction-band bottom, and (0/−1) lies 0.39 eV below the conduction-band bottom.", "HSE06 often makes so wide a gap too narrow, by a few tenths of an eV or, in the widest, by over 2 eV, so levels may lie further from one edge or both than is given, and one just inside the true gap may be missed."], "on_the_method": {"known_error": "This sort of defect wasn't checked systematically, but donors' levels deeper than 0.1 eV were 0.3 eV from measured ones on average, and anion vacancies' 0.5 eV."}}, "run_times": {"this_property": ["Our DFT code, r²SCAN single point (29 atoms, 40 k-points): 28 s on 4 vCPUs (AMD EPYC).", "Our DFT code, HSE06 single point with band energies (29 atoms, 40 k-points, bands at 2 k-points): 4.3 min on 32 vCPUs (AMD EPYC).", "Our DFT code, r²SCAN single point with band energies (29 atoms, 60 k-points, bands at 4 k-points): 11 s on 16 vCPUs (AMD EPYC).", "Our DFT code, r²SCAN DFPT Γ-point phonons, permittivity and Born charges with their ground state (29 atoms, 40 k-points, further k-points of its own for the field's response): 3.1 min on 16 vCPUs (AMD EPYC).", "pydefect, finite-size charge corrections, 18 runs: 2 to 5 s each on 4 vCPUs, summing to 51 s.", "Its runs, timed or not, include those on the perfect crystal, and the semilocal search for the defect's structures."]}}